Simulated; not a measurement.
{"formula": "K2AgClF6", "space_group": "P-1", "property": "relaxed structure and formation energy", "method": {"name": "r²SCAN", "program": "dft", "known_error": "On oxides and halides in our tests, it missed measured formation enthalpies by 0.07 eV per atom and volumes by 1% on average. Its competing phases and elements may have used any of our builds. Put on one zero, their energies agreed within 0.13 meV per atom in nine of ten, but about one magnetic run in fifty ended in another state."}, "notes": ["A learned potential took the relaxation's first steps, and DFT finished it. No distortion of lower symmetry was looked for, except any that an order of spins or orbitals brings, so the crystal may be unstable against one.", "The hull is built from a list of measured and predicted phases of these elements, in the same method. Most of those were relaxed by a learned potential and then loosely by DFT, which in a few left the potential's cell as it was.", "In our tests the cohesive energies of 22 transition metals missed by 0.4 eV per atom on average, and a compound carries its elements' errors in proportion.", "A label such as F1 counts that element's sites, in the structure's order.", "The formation energy is relative to bcc K, fcc Ag, Cl₂ molecules and F₂ molecules.", "Our list of phases has no other structure of this formula, so none was compared.", "r²SCAN puts Cu's and Ag's filled d levels too high, so such a compound's gap is typically 1 to 2 eV too narrow, and can close."], "structure": {"cell": {"a": 5.761, "b": 6.583, "c": 6.37, "alpha": 102.77, "beta": 107.9, "gamma": 113.26}, "sites": [["K", "2i", 0.4483, 0.2452, 0.6924], ["Ag", "1a", 0, 0, 0], ["Cl", "1g", 0, 0.5, 0.5], ["F", "2i", 0.0347, 0.8046, 0.6086], ["F", "2i", 0.2486, 0.3051, 0.0112], ["F", "2i", 0.3129, 0.0121, 0.2367]], "relaxed_in": "r²SCAN", "before_relaxation": {"source": "a calculated one from the Alexandria database", "space_group": "P-1", "cell": {"a": 6.32, "b": 6.567, "c": 6.64, "alpha": 101.04, "beta": 113.08, "gamma": 113.68}, "sites": [["K", "2i", 0.431, 0.2236, 0.7069], ["Ag", "1a", 0, 0, 0], ["Cl", "1g", 0, 0.5, 0.5], ["F", "2i", 0.012, 0.7944, 0.6171], ["F", "2i", 0.2426, 0.3039, 0.0027], ["F", "2i", 0.3138, 0.0184, 0.249]]}}, "values": {"formation_energy_eV_per_atom": -1.856, "energy_above_hull_meV_per_atom": 24, "cohesive_energy_eV_per_atom": 2.97, "band_gap_eV": 1.18, "gap_is_direct": false, "least_direct_gap_eV": 1.26, "density_g_per_cm3": 2.87, "volume_Å3_per_atom": 19.43, "magnetic_order": "none", "dimensions_of_bonding": 3, "is_polar": false, "nearest_neighbours_Å": {"Cl–F": 1.88, "Ag–F": 1.92, "K–F": 2.6}, "neighbours": {"K": "6 F at 2.60 to 2.73 Å and 2 Cl at 3.66 and 3.68 Å [1 more Cl at 4.20 Å]", "Ag": "6 F (4 at 1.92 and 2 at 2.65 Å) [AgF₄ square]", "Cl": "2 F at 1.88 Å (180° apart) and 4 K (2 at 3.66 and 2 at 3.68 Å)", "F1": "1 Cl at 1.88 Å, 1 Ag at 2.65 Å and 2 K at 2.69 and 2.73 Å", "F2": "1 Ag at 1.92 Å and 2 K at 2.61 and 2.65 Å", "F3": "1 Ag at 1.92 Å and 2 K at 2.60 and 2.66 Å"}, "shortest_distances_of_other_pairs_Å": {"K–Ag": 3.79, "K–K": 3.96}, "lowest_mixture_of_other_formulas": [{"formula": "KAgF4", "space_group": "I4/mcm", "share_of_atoms": 0.6, "formation_energy_eV_per_atom": -1.927, "structure_is_from": "the Materials Project"}, {"formula": "KClF2", "space_group": "R-3m", "share_of_atoms": 0.4, "formation_energy_eV_per_atom": -1.81, "structure_is_from": "OQMD"}], "energy_above_that_mixture_meV_per_atom": 24}, "notes_on_the_results": {"notes": ["No moments survive from a start with parallel spins.", "The band gap is indirect, from the zone-boundary point k = (0.5, 0, −0.5) to the zone-boundary point k = (−0.5, 0.5, 0.5). The least direct gap lies at a point near k = (−0.23, 0.21, 0.32). Here k is in the reciprocal axes of the conventional cell."]}, "run_times": {"relaxation_and_ground_state": ["The learned potential PET-MAD, first guess at the structure, which DFT may not use (10 atoms): 11 s on 4 vCPUs (AMD EPYC).", "r²SCAN single point (10 atoms, 4×4×4 k-mesh, spin-polarised): 32 s on 4 vCPUs (Intel Xeon).", "r²SCAN single point (10 atoms, 240 k-points): 12 s on 16 vCPUs (Intel Xeon).", "r²SCAN relaxation (10 atoms, 4×4×4 k-mesh, 8 steps): 13 s on 16 vCPUs (Intel Xeon).", "r²SCAN single point with band energies (10 atoms, 4×4×4 k-mesh, bands at 161 k-points): 6 s on 16 vCPUs (Intel Xeon).", "r²SCAN single point with band energies, 2 runs (10 atoms, 4×4×4 k-mesh): 6 s (bands at 15 k-points) and 31 s (bands at 66 k-points) on 4 vCPUs.", "Together these used 14 vCPU-minutes."]}}